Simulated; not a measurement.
{"formula": "MgHg2S3", "space_group": "Imm2", "property": "self-trapping of a carrier as a small polaron", "of": {"carrier": "electron"}, "method": {"name": "r²SCAN+rVV10 supercell at one k-point, searched from several distortions in PBEsol, with the carrier's self-interaction avoided by taking its energy from an orbital of the distorted, neutral cell and its forces from a run with a twentieth of it", "program": "VASP 6.6.1, with our DFT code for the permittivities", "known_error": "In 34 cases in oxides and halides, of which only three were free holes, it agreed with measurement on whether a carrier traps itself."}, "notes": ["A starting distortion around a single atom was calculated for Hg, and for no other element.", "The values leave out spin–orbit coupling.", "The remaining notes are on the crystal's structure and ground state.", "Without spin–orbit coupling, a narrow gap in r²SCAN+rVV10 of a compound of Sb, Te, Hg or Tl can be too wide as well as too narrow."], "caution": "Some of these results are doubtful; see the notes after them.", "structure": {"cell": {"a": 4.125, "b": 12.313, "c": 5.781}, "sites": [["Mg", "2a", 0, 0, 0], ["Hg", "4d", 0, 0.3348, 0.0057], ["S", "2b", 0, 0.5, 0.2739], ["S", "4d", 0, 0.161, 0.2455]], "relaxed_in": "r²SCAN+rVV10", "starting_structure": "a calculated one from the Alexandria database"}, "values": {"trapping_energy_eV": 0.0}, "ground_state": {"method": "r²SCAN+rVV10", "program": "our DFT code", "energy_above_hull_meV_per_atom": 54, "magnetic_order": "none"}, "notes_on_the_results": {"notes": ["The supercell has 48 atoms, and its images lie 10.1 Å apart. In that cell, at one mean-value k-point, away from Γ, VASP relaxed two starting distortions with PBEsol, in which none bound the electron, and then the likeliest of them with r²SCAN+rVV10. In r²SCAN+rVV10, at that k-point, the undistorted cell's lowest empty orbital is 59% on S and 38% on Hg, counting only what lies within spheres about the atoms, which would miss much of it if it is s-like.", "No self-trapped electron was found. From the likeliest starting structure it spread too far to count as localised in both functionals, even when the forces that it exerts on the atoms were artificially increased. So the trapping energy is given as 0. A large polaron, wider than the cell, isn't ruled out.", "Another form of this crystal is 1 meV per atom lower, so this one may be unstable to a distortion that this supercell can't hold."]}, "run_times": {"this_property": ["Our DFT code, r²SCAN single point, 2 runs (6 atoms): 4 s (64 k-points) and 12 s (243 k-points) on 4 vCPUs (Intel Xeon 6975P-C).", "Our DFT code, r²SCAN single point with band energies (6 atoms, 144 k-points, bands at 162 k-points): 7 s on 16 vCPUs (AMD EPYC).", "Our DFT code, r²SCAN single point with band energies (6 atoms, 144 k-points, bands at 4 k-points): 7 s on 4 vCPUs (Intel Xeon Platinum 8488C).", "Our DFT code, r²SCAN DFPT Γ-point phonons, permittivity and Born charges with their ground state (6 atoms, 144 k-points, 972-point k-mesh for the density and further k-points of its own for the field's response): 58 s on 16 vCPUs (AMD EPYC).", "pydefect, finite-size charge corrections: 3 s on 4 vCPUs (AMD EPYC)."]}}